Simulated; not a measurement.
{"series": "Wet etching of Si(NH₂)₂F–NH₂, with 3 further water molecules", "what_changes": "the etchant", "about": "These values are gathered from the members' own records, and the series may have further members that aren't given here. A pair of members is compared in the methods that have both. The methods disagree on it if two put it in opposite orders, each by more than any stated margin, and it's otherwise too close to tell if one is within that margin. Signs are counted likewise. A percentage is null where the mean size is within the margin. Agreement between methods doesn't show that they're right.", "quantities": [{"quantity": "the free-energy barrier at 25 °C, in kJ/mol, as the largest rise from the separate reactants, their complex or an intermediate", "methods_and_checks": ["Each cluster is a free molecule, whose name gives the bond that breaks after a dash, or as atoms 1 and 2 of its SMILES, and one step's rate isn't a film's etch rate. The functionals' values are def2-TZVPD single points by PySCF 2.15.1, in SMD water unless another continuum is named, on B3LYP-D4's structures, which a learned potential proposed, and with B3LYP-D4's vibrations. Any CCSD(T) is Psi4 1.11's DLPNO, with MP2's correction to the basis limit and ωB97M-V's solvation. The separate reactants are the cluster alone, and the etchant with its waters, each at 1 mol/L but for water, which is pure. Every method's barrier is along the path whose top is the lowest found by ωB97M-V, though it may start from a minimum beside that path, and every method's highest free energy is on that same path, which needn't be the lowest by the other methods. These calculations missed their check against measurements. ωB97M-V's barriers are 13 kJ/mol (17%) off on average for molecules in water, and order 49 of 53 clearly different pairs rightly, but its differences are about as far off as the measured ones are large. Against films' etch rates it's 27 kJ/mol (30%) off for Si, Ge and their compounds, and 44 (54%) too low for metals' oxides. It orders only 24 of 35 clear pairs of films rightly, and wrongly makes nitride faster than silica in dilute HF, and Ge slower than Si in H₂O₂.", {"for": ["OH⁻", "H₃O⁺ (hydrolysis)", "water, helped by H₃PO₄"], "about": "Water's own path also runs in such a bath, so a barrier above water's doesn't mean that this etchant slows the step."}, {"for": ["HF with H₃O⁺"], "about": "The etchant's parts start together, and the cost of bringing them together from a dilute bath is left out."}], "members": [{"member": "water", "note": "Associative.", "ωB97M-V": 67.4, "PBE0-D3(BJ)": 52.3, "r²SCAN-D4": 41.9, "LC-ωPBE-D3(BJ)": 60.6, "CCSD(T)": 76.4, "ωB97M-V in C-PCM": 71.3}, {"member": "OH⁻", "note": "Associative.", "ωB97M-V": 63.8, "PBE0-D3(BJ)": 64.2, "r²SCAN-D4": 57.7, "LC-ωPBE-D3(BJ)": 70.9, "CCSD(T)": 67.0, "ωB97M-V in C-PCM": 69.7}, {"member": "H₃O⁺ (hydrolysis)", "note": "Associative. Its record lists a doubt.", "ωB97M-V": 43.6, "PBE0-D3(BJ)": 45.8, "r²SCAN-D4": 42.4, "LC-ωPBE-D3(BJ)": 42.9, "CCSD(T)": 52.9, "ωB97M-V in C-PCM": 50.9}, {"member": "HF", "note": "Associative.", "ωB97M-V": 23.7, "PBE0-D3(BJ)": 30.4, "r²SCAN-D4": 28.7, "LC-ωPBE-D3(BJ)": 31.8, "CCSD(T)": 25.4, "ωB97M-V in C-PCM": 30.6}, {"member": "F⁻", "note": "Associative.", "ωB97M-V": 80.7, "PBE0-D3(BJ)": 89.0, "r²SCAN-D4": 82.7, "LC-ωPBE-D3(BJ)": 87.0, "CCSD(T)": 86.7, "ωB97M-V in C-PCM": 82.6}, {"member": "HF₂⁻", "note": "Associative.", "ωB97M-V": 48.8, "PBE0-D3(BJ)": 48.3, "r²SCAN-D4": 37.6, "LC-ωPBE-D3(BJ)": 51.4, "CCSD(T)": 57.2, "ωB97M-V in C-PCM": 57.3}, {"member": "HF with H₃O⁺", "note": "Associative. Its zero leaves out the coming together of HF and H₃O⁺ from a dilute bath, whose free energy is +21 kJ/mol by ωB97M-V at 1 mol/L, from three waters round each. Its record lists a doubt.", "ωB97M-V": 51.9, "PBE0-D3(BJ)": 57.0, "r²SCAN-D4": 52.6, "LC-ωPBE-D3(BJ)": 60.5, "CCSD(T)": 51.4, "ωB97M-V in C-PCM": 53.1}, {"member": "H₃PO₄", "note": "Associative.", "ωB97M-V": 41.3, "PBE0-D3(BJ)": 45.8, "r²SCAN-D4": 43.6, "LC-ωPBE-D3(BJ)": 49.7, "ωB97M-V in C-PCM": 35.3}, {"member": "water, helped by H₃PO₄", "note": "Associative. Its record lists a doubt.", "ωB97M-V": 48.7, "ωB97M-V in C-PCM": 56.5}]}, {"quantity": "the path's highest free energy above the separate reactants at 25 °C, in kJ/mol", "methods_and_checks": ["Each cluster is a free molecule, whose name gives the bond that breaks after a dash, or as atoms 1 and 2 of its SMILES, and one step's rate isn't a film's etch rate. The functionals' values are def2-TZVPD single points by PySCF 2.15.1, in SMD water unless another continuum is named, on B3LYP-D4's structures, which a learned potential proposed, and with B3LYP-D4's vibrations. Any CCSD(T) is Psi4 1.11's DLPNO, with MP2's correction to the basis limit and ωB97M-V's solvation. The separate reactants are the cluster alone, and the etchant with its waters, each at 1 mol/L but for water, which is pure. Every method's barrier is along the path whose top is the lowest found by ωB97M-V, though it may start from a minimum beside that path, and every method's highest free energy is on that same path, which needn't be the lowest by the other methods. These calculations missed their check against measurements. ωB97M-V's barriers are 13 kJ/mol (17%) off on average for molecules in water, and order 49 of 53 clearly different pairs rightly, but its differences are about as far off as the measured ones are large. Against films' etch rates it's 27 kJ/mol (30%) off for Si, Ge and their compounds, and 44 (54%) too low for metals' oxides. It orders only 24 of 35 clear pairs of films rightly, and wrongly makes nitride faster than silica in dilute HF, and Ge slower than Si in H₂O₂.", {"for": ["OH⁻", "H₃O⁺ (hydrolysis)", "water, helped by H₃PO₄"], "about": "Water's own path also runs in such a bath, so a barrier above water's doesn't mean that this etchant slows the step."}, {"for": ["HF with H₃O⁺"], "about": "The etchant's parts start together, and the cost of bringing them together from a dilute bath is left out."}], "members": [{"member": "water", "ωB97M-V": 67.4, "PBE0-D3(BJ)": 52.3, "r²SCAN-D4": 41.9, "LC-ωPBE-D3(BJ)": 60.6, "CCSD(T)": 76.4, "ωB97M-V in C-PCM": 71.3}, {"member": "OH⁻", "ωB97M-V": 63.8, "PBE0-D3(BJ)": 64.2, "r²SCAN-D4": 57.7, "LC-ωPBE-D3(BJ)": 70.9, "CCSD(T)": 67.0, "ωB97M-V in C-PCM": 69.7}, {"member": "H₃O⁺ (hydrolysis)", "ωB97M-V": 6.5, "PBE0-D3(BJ)": 4.0, "r²SCAN-D4": 3.4, "LC-ωPBE-D3(BJ)": 8.7, "CCSD(T)": 7.3, "ωB97M-V in C-PCM": 1.4}, {"member": "HF", "ωB97M-V": 20.3, "PBE0-D3(BJ)": 21.0, "r²SCAN-D4": 14.6, "LC-ωPBE-D3(BJ)": 19.1, "CCSD(T)": 25.4, "ωB97M-V in C-PCM": 30.6}, {"member": "F⁻", "ωB97M-V": 74.7, "PBE0-D3(BJ)": 81.0, "r²SCAN-D4": 65.9, "LC-ωPBE-D3(BJ)": 81.0, "CCSD(T)": 79.9, "ωB97M-V in C-PCM": 78.3}, {"member": "HF₂⁻", "ωB97M-V": 48.8, "PBE0-D3(BJ)": 48.3, "r²SCAN-D4": 37.6, "LC-ωPBE-D3(BJ)": 51.4, "CCSD(T)": 57.2, "ωB97M-V in C-PCM": 57.3}, {"member": "HF with H₃O⁺", "ωB97M-V": -10.3, "PBE0-D3(BJ)": -8.1, "r²SCAN-D4": -11.4, "LC-ωPBE-D3(BJ)": -8.2, "CCSD(T)": -9.1, "ωB97M-V in C-PCM": -13.5}, {"member": "H₃PO₄", "ωB97M-V": 12.0, "PBE0-D3(BJ)": 4.8, "r²SCAN-D4": 2.6, "LC-ωPBE-D3(BJ)": 10.1, "ωB97M-V in C-PCM": 12.5}, {"member": "water, helped by H₃PO₄", "ωB97M-V": 18.1, "PBE0-D3(BJ)": 13.0, "r²SCAN-D4": 11.1, "LC-ωPBE-D3(BJ)": 15.1, "ωB97M-V in C-PCM": 28.4}], "agreement": {"margin": 4.0, "all methods": {"on_each_member's_sign": {"agree": 7, "disagree": 0, "too_close_to_tell": 2}, "on_each_pair's_order": {"agree": 31, "disagree": 1, "too_close_to_tell": 4}}, "PBE0-D3(BJ) against ωB97M-V": {"on_each_member's_sign": {"agree": 8, "disagree": 0, "too_close_to_tell": 1}, "on_each_pair's_order": {"agree": 32, "disagree": 0, "too_close_to_tell": 4}, "mean_difference": -2.31, "mean_absolute_difference_as_percent_of_the_mean_size": 12.4, "mean_absolute_difference_in_changes_between_members_as_percent_of_their_mean_size": 19.5}, "r²SCAN-D4 against ωB97M-V": {"on_each_member's_sign": {"agree": 7, "disagree": 0, "too_close_to_tell": 2}, "on_each_pair's_order": {"agree": 33, "disagree": 0, "too_close_to_tell": 3}, "mean_difference": -8.66, "mean_absolute_difference_as_percent_of_the_mean_size": 24.2, "mean_absolute_difference_in_changes_between_members_as_percent_of_their_mean_size": 20.1}, "LC-ωPBE-D3(BJ) against ωB97M-V": {"on_each_member's_sign": {"agree": 9, "disagree": 0}, "on_each_pair's_order": {"agree": 33, "disagree": 0, "too_close_to_tell": 3}, "mean_difference": 0.822, "mean_absolute_difference_as_percent_of_the_mean_size": 10.3, "mean_absolute_difference_in_changes_between_members_as_percent_of_their_mean_size": 14.6}, "ωB97M-V in C-PCM against ωB97M-V": {"on_each_member's_sign": {"agree": 8, "disagree": 0, "too_close_to_tell": 1}, "on_each_pair's_order": {"agree": 34, "disagree": 0, "too_close_to_tell": 2}, "mean_difference": 3.86, "mean_absolute_difference_as_percent_of_the_mean_size": 15.9, "mean_absolute_difference_in_changes_between_members_as_percent_of_their_mean_size": 18.3}, "CCSD(T) against ωB97M-V": {"on_each_member's_sign": {"agree": 7, "disagree": 0}, "on_each_pair's_order": {"agree": 19, "disagree": 0, "too_close_to_tell": 2}, "mean_difference": 4.7, "mean_absolute_difference_as_percent_of_the_mean_size": 11.3, "mean_absolute_difference_in_changes_between_members_as_percent_of_their_mean_size": 9.8}}}, {"quantity": "the free energy of the whole reaction with the neutral reagent, between separate molecules with no explicit water at 25 °C, in kJ/mol", "methods_and_checks": ["Each cluster is a free molecule, whose name gives the bond that breaks after a dash, or as atoms 1 and 2 of its SMILES, and one step's rate isn't a film's etch rate. The functionals' values are def2-TZVPD single points by PySCF 2.15.1, in SMD water unless another continuum is named, on B3LYP-D4's structures, which a learned potential proposed, and with B3LYP-D4's vibrations. Any CCSD(T) is Psi4 1.11's DLPNO, with MP2's correction to the basis limit and ωB97M-V's solvation. The separate reactants are the cluster alone, and the etchant with its waters, each at 1 mol/L but for water, which is pure.", "Against eight measured equilibria, ωB97M-V's net reactions are 28 kJ/mol (109%) too favourable for the four in which HF replaces a borate's OH, and 6 (47%) off on average for the rest.", {"for": ["HF"], "about": "Against the NBS tables (Wagman et al., J. Phys. Chem. Ref. Data 11, Suppl. 2, 1982), ωB97M-V in SMD hydrates a lone HF 14 kJ/mol (43%) too weakly, and a water 4 kJ/mol (16%) too strongly, which by itself makes the side with HF too high."}], "members": [{"member": "water", "ωB97M-V": -47.5, "PBE0-D3(BJ)": -45.3, "r²SCAN-D4": -50.7, "LC-ωPBE-D3(BJ)": -44.5, "CCSD(T)": -47.9, "ωB97M-V in C-PCM": -52.4}, {"member": "HF", "ωB97M-V": -84.9, "PBE0-D3(BJ)": -81.5, "r²SCAN-D4": -90.4, "LC-ωPBE-D3(BJ)": -81.0, "CCSD(T)": -86.1, "ωB97M-V in C-PCM": -86.8}, {"member": "H₃PO₄", "note": "The form of N[Si](N)(F)OP(=O)(O)O that is used has NH₃(Si) and O(P) in place of the named form's NH₂(Si) and OH(P), since none was found that is clearly lower by ωB97M-V.", "ωB97M-V": -47.9, "PBE0-D3(BJ)": -51.2, "r²SCAN-D4": -55.9, "LC-ωPBE-D3(BJ)": -50.5, "CCSD(T)": -50.5, "ωB97M-V in C-PCM": -42.9}], "agreement": {"margin": 4.0, "all methods": {"on_each_member's_sign": {"agree": 3, "disagree": 0}, "on_each_pair's_order": {"agree": 2, "disagree": 1}}, "PBE0-D3(BJ) against ωB97M-V": {"on_each_member's_sign": {"agree": 3, "disagree": 0}, "on_each_pair's_order": {"agree": 2, "disagree": 0, "too_close_to_tell": 1}, "mean_difference": 0.767, "mean_absolute_difference_as_percent_of_the_mean_size": 4.9, "mean_absolute_difference_in_changes_between_members_as_percent_of_their_mean_size": 17.9}, "r²SCAN-D4 against ωB97M-V": {"on_each_member's_sign": {"agree": 3, "disagree": 0}, "on_each_pair's_order": {"agree": 2, "disagree": 0, "too_close_to_tell": 1}, "mean_difference": -5.57, "mean_absolute_difference_as_percent_of_the_mean_size": 9.3, "mean_absolute_difference_in_changes_between_members_as_percent_of_their_mean_size": 12.8}, "LC-ωPBE-D3(BJ) against ωB97M-V": {"on_each_member's_sign": {"agree": 3, "disagree": 0}, "on_each_pair's_order": {"agree": 2, "disagree": 0, "too_close_to_tell": 1}, "mean_difference": 1.43, "mean_absolute_difference_as_percent_of_the_mean_size": 5.3, "mean_absolute_difference_in_changes_between_members_as_percent_of_their_mean_size": 17.4}, "CCSD(T) against ωB97M-V": {"on_each_member's_sign": {"agree": 3, "disagree": 0}, "on_each_pair's_order": {"agree": 2, "disagree": 0, "too_close_to_tell": 1}, "mean_difference": -1.4, "mean_absolute_difference_as_percent_of_the_mean_size": 2.3, "mean_absolute_difference_in_changes_between_members_as_percent_of_their_mean_size": 5.9}, "ωB97M-V in C-PCM against ωB97M-V": {"on_each_member's_sign": {"agree": 3, "disagree": 0}, "on_each_pair's_order": {"agree": 2, "disagree": 0, "too_close_to_tell": 1}, "mean_difference": -0.6, "mean_absolute_difference_as_percent_of_the_mean_size": 6.5, "mean_absolute_difference_in_changes_between_members_as_percent_of_their_mean_size": 26.5}}}]}